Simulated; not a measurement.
{"formula": "Cs2TcCl6", "space_group": "Fm-3m", "property": "magnetic ground state among collinear orders", "method": {"name": "r²SCAN+rVV10", "program": "dft", "known_error": "On insulators without a U in our tests, it told rightly whether a magnet has a net moment or is an antiferromagnet in 124 of 135, missed measured ordered moments by 0.4 μB on average, and gave an order to 9 of 22 that really have none. Its competing phases and elements may have used any of our builds. Put on one zero, their energies agreed within 0.13 meV per atom in nine of ten, but about one magnetic run in fifty ended in another state."}, "notes": ["The moments are spins alone, and a site's is that within a sphere whose radius is about 0.4 of its atom's shortest bond. That holds only a third to three quarters of a 4d or 5d ion's spin.", "Without a U, the gap in r²SCAN+rVV10 of a compound with moments on an open d shell can be several times too narrow."], "caution": "Some of these results are doubtful; see the notes after them.", "values": {"magnetic_order": "antiferromagnetic", "kind_of_order_is_decided_in_this_method": true, "net_moment_μB_per_formula_unit": 0.0, "site_moments_μB": {"Tc": [2.07, -2.07], "Cl": [0.05, -0.05]}, "list_of_orders": [{"order": "the ground state's order (spins opposed in 2/3 of the Tc–Tc pairs at 7.18 Å)", "energy_meV_per_magnetic_atom": -5.3}, {"order": "spins opposed in half of the Tc–Tc pairs at 7.18 Å", "energy_meV_per_magnetic_atom": -4.0}, {"order": "parallel spins", "energy_meV_per_magnetic_atom": 0}, {"order": "no moments", "energy_meV_per_magnetic_atom": 1656}]}, "structure": {"cell": {"a": 10.16}, "sites": [["Cs", "8c", 0.25, 0.25, 0.25], ["Tc", "4a", 0, 0, 0], ["Cl", "24e", 0.2331, 0, 0]], "relaxed_in": "r²SCAN+rVV10", "starting_structure": "a calculated one from the Materials Project"}, "ground_state": {"method": "r²SCAN+rVV10", "program": "dft", "energy_above_hull_meV_per_atom": 0}, "notes_on_the_results": {"notes": ["By their coarse meshes of k-points, the list's energies can be several meV off.", "Spins are opposed in 2/3 of the Tc–Tc pairs at 7.18 Å and in none at 10.16 Å. The spins form alternating (100) layers, 5.1 Å apart. With its spins parallel, the net moment is 3.00 μB per formula unit, which counts the spin outside the spheres too.", "This is the lowest state found from four collinear starts. The list's distances and energies, per Tc, are from rougher runs with fewer k-points, on the structure relaxed from parallel spins. With the full k-points, and relaxed only where that promised a gain, this state lies 5.3 meV per Tc below parallel spins. Relaxing this order promised next to no gain, so its structure is the one to which the parallel start relaxed. In the list, the state at +1656 is a metal."]}}